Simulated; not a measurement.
{"property": "formation energy and charge levels of a defect in a 2D semiconductor or insulator", "host": "monolayer h-BN (honeycomb)", "formula": "BN", "defect": "an adatom of Cd", "symbol": "Cd_ad", "series": ["Adatoms on monolayer h-BN, with what is put in changing", "Monolayers with Cd as an adatom, with the host changing"], "method": "Plane-wave PAW DFT in our DFT code, on a free-standing monolayer that repeats only in its plane, with no symmetry and no vibrations. r²SCAN+rVV10 made 88 rough relaxations in a cell of 50 sites at one k-point, from different sites, remade bonds, random moves and net spins, and from the lowest neutral shapes among 120 relaxations in a learned potential. The search had no starts from the learned potential PET-MAD. In 3,051 other cases its starts gave a neutral form over 0.1 eV (4% of a typical gap) below the other first starts' in 1.0%, and such a form of another defect in 2.4%. That test covered only neutral states. r²SCAN+rVV10 relaxed the lowest few at each charge in the main cell of 162 sites at Γ, and HSE06, which has no dispersion here, relaxed the lowest few of those, and each charge's shape at the next. r²SCAN+rVV10 also tried HSE06's lowest. rev-vdW-DF2 relaxed only r²SCAN+rVV10's lowest, or failing that HSE06's. Each of these three functionals has its own lattice, which is held. Forces were brought under 0.025 eV/Å. The charges from −2 to +2 were tried. The screened hybrid is a single point on HSE06's structure. It is r²SCAN with a share of exact exchange that follows the sheet's calculated screening, from 18% at short range to 100% at long range. Spin–orbit coupling is only in the values that name it, which are single points with any moment along the normal. Each listed charge's lowest state in the main cell was tested by our DFT code's search for lower electronic states. A charged cell is corrected to a lone defect by our own form of the dielectric-slab correction (after Komsa and others, Phys. Rev. X 4, 031044), with r²SCAN+rVV10's static polarisabilities and the far atoms' potentials.", "lab_check_and_known_error": "This kind missed its lab check for levels, sites and ionisation energies, and passed it for the type of doping. The levels were measured by tunnelling in Mo and W dichalcogenides on substrates, while these sheets are free, and are themselves uncertain by 0.1 to 0.35 eV. With spin–orbit shifts added, HSE06's one-electron levels missed 21 measured depths by 0.30 eV on average (14% of the gap, against a mark of 10%), mostly by being shallower, and ordered 87% of clearly different pairs rightly. Its charge transition levels missed 12 by 0.29 eV (15%), the screened hybrid's by 0.27 (14%), and both ordered only 55% rightly. HSE06 had the measured type of doping in 24 of 26 cases, and the site, shape or spin in 10 of 14, some of them measured on thicker crystals, and two hosts' ionisation energies missed by 3% on average. Before doubtful measurements were set aside those were 25 of 29, 10 of 15 and, for three hosts, 6%. No formation energy was checked against a measurement. In r²SCAN+rVV10, and mostly in Mo and W dichalcogenides, a cell about twice as large moved formation energies and levels by 0.02 eV on average (under 1% of the mean energy or gap), though a shallow carrier's can move by 0.2. In that functional VASP repeated 49 formation energies to 0.02 eV on average (0.7% of their mean size), and 99 levels to under 0.01 eV (0.3% of the gap). In 59 cases from across this kind, a search with three times the starts found an HSE06 state that was over 0.1 eV lower (4% of a typical gap) at 10 of 195 charges, by up to 0.85 eV, though at none in a Mo or W dichalcogenide.", "definitions": "A defect counts as named while its guests stay near their sites and no other atom leaves its own by most of a bond. Other defects of the same atoms, such as swaps, weren't searched in full. Charge transition levels are thermodynamic, between the lowest shapes and spins found at each charge, and include the weakly screened energy of charging a sheet in vacuum. Of the band gaps, only the screened hybrid's and G₀W₀'s have that energy too, so a level just beyond another method's edge (a negative depth) can be inside a free sheet's gap. The screened hybrid's depths can be a few tenths of an eV too large, as its gap is mostly wider than G₀W₀'s and lacks spin–orbit coupling. A substrate or a dielectric would narrow the gap, and make donors and acceptors shallower. A carrier spreads over the cell if its mean weight on the outer half of the atoms is over 60% of that on all. A charge that is only such a carrier isn't counted, and a method that doesn't hold a charge has no value for its levels. A defect that is positive at mid-gap acts as a donor, and one that is negative as an acceptor, while a neutral one may still be a deep trap. There two charges are given where a level lies within 0.1 eV, and a neutral defect's spread carrier counts as given up. The screening length is 2π times the in-plane polarisability. One-electron levels are Kohn–Sham eigenvalues above that method's valence band, aligned by the far atoms with no charge correction. They're among the ten bands on either side of the last filled one, less those that spread over the cell. Without spin or spin–orbit coupling each holds two electrons. HSE06's solid reservoirs have r²SCAN+rVV10's cells, which are scaled to its own minimum unless they hold layers, chains or molecules. In a limit that is rich in one of the host's elements, the monolayer sets the other's, and no further compound is considered. A method in which the monolayer is unstable against its elements has no such limits. Heights count from the bent sheet, and nearest atoms are in Å from the defect's middle, with z along the normal. Moments are Hirshfeld's. A small v is a vacancy.", "notes": ["The bottom of this sheet's conduction band is a weakly bound state near the vacuum level, so depths from it are less sure.", "Cd_ad(0) is counted, in r²SCAN+rVV10 and the runs that start from it, with another shape. There: One Cd lies 3.33 Å from the sheet's middle plane, in line with a site of B along the normal, with 1 B at 3.35 Å. No covalent bond's length joins the Cd to the sheet.", "At the charge +2 the atoms ended in HSE06 as another defect than when neutral, or didn't settle, so the levels and the stable charges leave it out.", "At the charge -1, HSE06 didn't hold a further electron at the defect.", "At the charge -2, r²SCAN+rVV10 didn't hold a further electron at the defect."], "host_values": {"lattice_constants_Å": {"HSE06": [2.495], "r²SCAN+rVV10": [2.499], "rev-vdW-DF2": [2.509]}, "bonds_in_HSE06_Å": {"B–N": [1.44]}, "band_gap_eV": {"HSE06": 5.67, "screened hybrid": 7.72, "r²SCAN+rVV10": 5.21, "rev-vdW-DF2": 4.36, "r²SCAN+rVV10 with spin–orbit coupling": 5.21, "G₀W₀ from r²SCAN, on HSE06's structure": 7.34}, "valence_band_from_the_vacuum_eV": {"HSE06": -6.57, "screened hybrid": -7.85, "r²SCAN+rVV10": -6.04, "rev-vdW-DF2": -5.97, "r²SCAN+rVV10 with spin–orbit coupling": -6.04}, "static_screening_length_in_r²SCAN+rVV10_Å": 8.6, "formation_energy_eV_per_formula_unit": {"HSE06": -2.67, "r²SCAN+rVV10": -2.69, "rev-vdW-DF2": -2.55}}, "formation_energy_when_neutral_eV": {"caution": "Some of these results are doubtful; see the notes after them.", "from hcp Cd": {"HSE06": 0.85, "r²SCAN+rVV10": 1.16, "rev-vdW-DF2": 0.71}, "notes_on_the_results": {"caution": ["At the charge 0, r²SCAN+rVV10 has another shape or spin than HSE06, and rev-vdW-DF2 starts from that."]}}, "energy_released_as_the_free_neutral_atom_joins_the_sheet_eV": {"HSE06": 0.02, "r²SCAN+rVV10": 0.17, "rev-vdW-DF2": 0.13}, "charge_with_the_Fermi_level_at_mid_gap": {"HSE06": "0", "screened hybrid": "0", "r²SCAN+rVV10": "0", "rev-vdW-DF2": "0"}, "charges_stable_within_the_gap": {"HSE06": [0], "screened hybrid": [1, 0]}, "charge_transition_levels": [{"transition": "(+1/0)", "caution": "Some of these results are doubtful; see the notes after them.", "from_the_vacuum_eV": {"HSE06": -6.9, "screened hybrid": -6.81, "r²SCAN+rVV10": -6.67, "r²SCAN+rVV10 with spin–orbit coupling": -6.67}, "above_the_valence_band_eV": {"HSE06": -0.33, "screened hybrid": 1.04, "r²SCAN+rVV10": -0.63, "r²SCAN+rVV10 with spin–orbit coupling": -0.62}, "below_the_conduction_band_eV": {"HSE06": 6.0, "screened hybrid": 6.68, "r²SCAN+rVV10": 5.83, "r²SCAN+rVV10 with spin–orbit coupling": 5.83}, "notes_on_the_results": {"caution": ["At the charge 0, r²SCAN+rVV10 has another shape or spin than HSE06, and rev-vdW-DF2 starts from that."]}}], "agreement_of_the_methods": "HSE06, r²SCAN+rVV10 and rev-vdW-DF2 agree on the sign of the formation energy from the elements, and span 0.45 eV, or 39% of the largest. HSE06, screened hybrid, r²SCAN+rVV10 and rev-vdW-DF2 agree on its charge at mid-gap. From the vacuum, the 3 functionals' (+1/0) levels span 0.23 eV, or 4% of HSE06's gap.", "states": [{"charge": 1, "method": "HSE06", "net_spin_μB": 1, "structure": "One Cd lies 2.35 Å from the sheet's middle plane, in a hollow, with 3 N at 2.71 (×2) and 2.72 Å and 3 B at 2.79 (×2) and 2.80 Å.", "largest_moments_μB": ["Cd 0.83"], "Bader_charges_e": ["Cd +0.76"], "one_electron_levels_in_the_gap_eV": {"HSE06": ["4.02 (×2): up, empty, 66% on Cd, 18% on N, 16% on B", "5.02: up, empty, 51% on Cd, 28% on B, 21% on N", "5.40 (×2): up, empty, 67% on B, 26% on N, 6% on Cd", "5.59: up, empty, 52% on B, 43% on N, 5% on Cd", "0.67: down, empty, 80% on Cd, 13% on N, 7% on B", "4.67 (×2): down, empty, 51% on Cd, 26% on B, 23% on N", "5.43: down, empty, 52% on B, 25% on N, 22% on Cd", "5.47 (×2): down, empty, 62% on B, 27% on N, 11% on Cd", "5.67: down, empty, 48% on B, 46% on N, 6% on Cd"], "r²SCAN+rVV10 with spin–orbit coupling": ["0.10: empty", "3.33: empty", "3.50: empty", "3.98: empty", "4.09: empty", "4.54: empty", "4.68 (×2): empty", "4.72: empty", "4.76 (×2): empty", "5.05 (×5): empty", "5.17: empty"]}, "charge_correction_eV": 0.97, "nearest_atoms": ["Cd 0.00 0.00 2.45", "N -1.24 0.70 0.16", "N 1.25 0.70 0.16", "N 0.01 -1.46 0.15", "B 0.01 1.45 0.08", "B -1.26 -0.75 0.08", "B 1.27 -0.75 0.08"], "next_states_found": [{"higher_by_eV": {"HSE06": 0.01}, "net_spin_μB": 1, "structure": "One Cd lies 2.53 Å from the sheet's middle plane, in line with a site of N along the normal, with 1 N at 2.38 Å. The sheet bends by 0.2 Å across the cell."}]}, {"charge": 0, "method": "HSE06", "net_spin_μB": 0, "structure": "One Cd lies 4.07 Å from the sheet's middle plane, in a hollow, with 3 N at 4.30 and 4.33 (×2) Å and 3 B at 4.31 (×2) and 4.34 Å. No covalent bond's length joins the Cd to the sheet.", "Bader_charges_e": ["Cd +0.02"], "one_electron_levels_in_the_gap_eV": {"HSE06": ["0.63: filled, 97% on Cd", "5.52 (×2): empty, 72% on Cd, 14% on B, 14% on N", "5.56: empty, 51% on Cd, 25% on N, 24% on B"], "r²SCAN+rVV10 with spin–orbit coupling": ["0.39 (×2): filled", "4.91 (×2): empty", "5.04 (×2): empty", "5.17 (×2): empty"]}, "nearest_atoms": ["Cd 0.00 0.00 4.05", "N 0.00 -1.40 -0.01", "B -1.25 -0.68 -0.02", "B 1.25 -0.68 -0.02", "N 1.25 0.76 -0.03", "N -1.25 0.76 -0.03", "B 0.00 1.48 -0.03"]}], "lowest_neutral_shapes_of_the_search": [{"method": "r²SCAN+rVV10, roughly, in the small cell", "above_the_lowest_eV": 0.0, "net_spin_μB": 0, "structure": "One Cd lies 3.34 Å from the sheet's middle plane, in a hollow, with 3 B at 3.64 Å and 3 N at 3.65 Å. No covalent bond's length joins the Cd to the sheet."}, {"method": "r²SCAN+rVV10, roughly, in the small cell", "above_the_lowest_eV": 0.0, "net_spin_μB": 0, "structure": "One Cd lies 3.35 Å from the sheet's middle plane, in line with a site of B along the normal, with 1 B at 3.37 Å. No covalent bond's length joins the Cd to the sheet."}], "run_times": ["r²SCAN+rVV10 single point in our DFT code (50 atoms): 9 s on 4 vCPUs (AMD EPYC).", "r²SCAN+rVV10 rough relaxations of the search, up to eight in turn, in our DFT code, 19 runs (51 atoms): 20 to 2,558 s each on 4 vCPUs (AMD EPYC 9755).", "relaxations with a learned potential, and not DFT (51 atoms): 6 s on one shared H100.", "r²SCAN+rVV10 single point in our DFT code, 4 runs (162 to 163 atoms): 28 to 150 s each on 16 vCPUs (AMD EPYC, AMD EPYC 9755).", "r²SCAN+rVV10 relaxation in our DFT code, 10 runs (163 atoms): 200 to 6,807 s each on 16 vCPUs (AMD EPYC 9755).", "HSE06 single point in our DFT code (162 atoms): 16 s on one H200.", "HSE06 relaxation in our DFT code, 9 runs (163 atoms): 24 to 78 s each on one H100.", "HSE06 search for a lower electronic state in our DFT code, 3 runs (163 atoms): 27 to 33 s each on one H100.", "r²SCAN+rVV10 search for a lower electronic state in our DFT code, 4 runs (163 atoms): 218 to 366 s each on 16 vCPUs (AMD EPYC 9755).", "screened hybrid single point in our DFT code (162 atoms): 33 s on one H200.", "screened hybrid single point with a search for a lower electronic state in our DFT code, 2 runs (163 atoms): 41 to 76 s each on one H100.", "rev-vdW-DF2 single point in our DFT code (162 atoms): 27 s on 16 vCPUs (AMD EPYC).", "rev-vdW-DF2 relaxation with a search for a lower electronic state in our DFT code, 2 runs (163 atoms): 290 to 1,204 s each on 16 vCPUs (AMD EPYC 9755).", "r²SCAN+rVV10 spin–orbit single point in our DFT code (162 atoms): 14 s on one H200.", "r²SCAN+rVV10 spin–orbit single point with a search for a lower electronic state in our DFT code, 2 runs (163 atoms): 21 to 25 s each on one H100."]}